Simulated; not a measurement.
{"formula": "Tl2AcMnO6", "space_group": "P1", "property": "relaxed structure and formation energy", "method": {"name": "r²SCAN", "program": "our DFT code", "known_error": "On oxides and halides in our tests, it missed measured formation enthalpies by 0.07 eV per atom and volumes by 1% on average."}, "notes": ["A learned potential took the relaxation's first steps, and DFT finished it. No distortion of lower symmetry was looked for, except any that an order of spins or orbitals brings, so the crystal may be unstable against one.", "The values with spin–orbit coupling rest on a further run, with no atom moved and the spins started along c. All the others leave it out. In our tests on six compounds, our DFT code and VASP differed by 0.01 eV per atom on average in the coupling's effect on the formation energy.", "The hull is built from a list of measured and predicted phases of these elements, in the same method. Most of those were relaxed by a learned potential and then loosely by DFT, which in a few left the potential's cell as it was.", "In our tests the cohesive energies of 22 transition metals missed by 0.4 eV per atom on average, and a compound carries its elements' errors in proportion.", "Without spin–orbit coupling, which lowers free atoms of Tl, Pb, Bi and Po, the cohesive energy is too high.", "A label such as Tl1 counts that element's sites, in the structure's order.", "Our list of phases has no other structure of this formula, so none was compared.", "Actinium has no stable isotope, so this crystal is radioactive.", "Its gap is called direct or indirect in the zone of the magnetic cell, which is twice as large as the crystal's primitive cell and folds its bands.", "r²SCAN can choose the wrong magnetic order, or give one to a crystal that really has none."], "caution": "Some of these results are doubtful; see the notes after them.", "structure": {"cell": {"a": 5.644, "b": 5.708, "c": 5.809, "alpha": 116.95, "beta": 90.18, "gamma": 113.1}, "sites": [["Tl", "1a", 0, 0, 0], ["Tl", "1a", 0.4653, 0.0097, 0.5452], ["Mn", "1a", 0.3157, 0.6038, 0.9013], ["Ac", "1a", 0.7587, 0.5253, 0.3203], ["O", "1a", 0.1307, 0.7768, 0.1577], ["O", "1a", 0.185, 0.7259, 0.6821], ["O", "1a", 0.3368, 0.4184, 0.0975], ["O", "1a", 0.5194, 0.4525, 0.6714], ["O", "1a", 0.6596, 0.0025, 0.1798], ["O", "1a", 0.8373, 0.03, 0.6759]], "relaxed_in": "r²SCAN", "before_relaxation": {"source": "a calculated one from the Alexandria database", "space_group": "P1", "cell": {"a": 5.704, "b": 5.787, "c": 5.925, "alpha": 116.67, "beta": 90.15, "gamma": 114.19}, "sites": [["Tl", "1a", 0, 0, 0], ["Tl", "1a", 0.4733, 0.0084, 0.542], ["Mn", "1a", 0.3101, 0.5986, 0.9001], ["Ac", "1a", 0.7615, 0.5301, 0.3305], ["O", "1a", 0.1229, 0.7703, 0.1543], ["O", "1a", 0.1851, 0.7292, 0.6834], ["O", "1a", 0.3437, 0.4294, 0.1105], ["O", "1a", 0.5206, 0.4511, 0.672], ["O", "1a", 0.6626, 0.0149, 0.1803], ["O", "1a", 0.8521, 0.0391, 0.6748]]}}, "values": {"formation_energy_eV_per_atom": -1.734, "energy_above_hull_meV_per_atom": 195, "cohesive_energy_eV_per_atom": 4.53, "band_gap_eV": 0.33, "gap_is_direct": false, "least_direct_gap_eV": 0.48, "density_g_per_cm3": 8.73, "volume_Å3_per_atom": 14.96, "magnetic_order": "antiferromagnetic", "kind_of_order_is_decided_in_this_method": true, "net_moment_μB_per_formula_unit": 0.0, "formation_energy_with_spin_orbit_eV_per_atom": -1.717, "band_gap_with_spin_orbit_eV": 0.34, "dimensions_of_bonding": 3, "is_polar": true, "nearest_neighbours_Å": {"Mn–O": 1.9, "Tl–O": 2.17, "Ac–O": 2.42}, "neighbours": {"Tl1": "6 O (5 at 2.19 to 2.37 and 1 at 2.95 Å) [distorted TlO₅ square pyramid]", "Tl2": "6 O (5 at 2.17 to 2.39 and 1 at 2.96 Å) [distorted TlO₅ square pyramid; 1 more O at 3.29 Å]", "Mn": "5 O at 1.90 to 2.18 Å [MnO₅ square pyramid]", "Ac": "6 O at 2.42 to 2.67 Å [AcO₆ octahedron, uneven bonds, angles 73 to 115°; 1 more O at 3.41 Å]", "O1 and O2": "1 Mn at 1.94 to 1.96 Å, 2 Tl at 2.19 to 2.39 Å and 1 Ac at 2.50 to 2.67 Å", "O3 and O4": "1 Mn at 1.90 Å, 2 Tl (1 at 2.18 to 2.20 and 1 at 2.95 to 2.96 Å) and 1 Ac at 2.42 to 2.55 Å", "O5": "1 Mn at 2.18 Å, 2 Tl at 2.19 and 2.38 Å and 1 Ac at 2.52 Å", "O6": "2 Tl at 2.17 and 2.20 Å (135° apart) and 1 Ac at 2.52 Å"}, "shortest_distances_of_other_pairs_Å": {"Tl–Mn": 3.26, "Tl–Ac": 3.49, "Tl–Tl": 3.73, "Mn–Ac": 3.77}, "lowest_mixture_of_other_formulas": [{"formula": "Ac4Mn3O12", "space_group": "R-3m", "share_of_atoms": 0.475, "formation_energy_eV_per_atom": -3.011, "structure_is_from": "our own calculations"}, {"formula": "Tl2O3", "space_group": "Ia-3", "share_of_atoms": 0.344, "formation_energy_eV_per_atom": -0.783, "structure_is_from": "the Materials Project"}, {"formula": "Tl4O3", "space_group": "P2_1/m", "share_of_atoms": 0.102, "formation_energy_eV_per_atom": -0.727, "structure_is_from": "the Materials Project"}, {"formula": "TlMn6O12", "space_group": "I4/m", "share_of_atoms": 0.079, "formation_energy_eV_per_atom": -1.968, "structure_is_by_analogy": true}], "energy_above_that_mixture_meV_per_atom": 195}, "notes_on_the_results": {"notes": ["Through its 6 O, Tl1 shares a face with 1 Ac, edges with 2 Mn, and corners with 6 Tl (Tl–O–Tl 109 to 146°), 1 Mn and 3 Ac. Through its 6 O, Tl2 shares a face with 1 Mn, edges with 3 Ac, and corners with 6 Tl (Tl–O–Tl 109 to 146°) and 2 Mn. Through its 5 O, Mn shares a face with 1 Tl, edges with 2 Tl, and corners with 3 Tl and 5 Ac. Through its 6 O, Ac shares a face with 1 Tl, edges with 3 Tl, and corners with 3 Tl and 5 Mn.", "The formation energy is relative to hcp Tl, antiferromagnetic δ-Mn (lower in r²SCAN than its usual form), fcc Ac and O₂ molecules.", "Spin–orbit coupling changes the gap by at most a third, and on average narrows the direct gaps by under a third of the least one, so the bands are taken not to be inverted by it.", "Without a U, the gap in r²SCAN of a compound with moments on an open d shell can be several times too narrow."]}, "run_times": {"relaxation_and_ground_state": ["The learned potential PET-OMat, first guess at the structure, which DFT may not use (10 atoms): 11 s on 4 vCPUs (AMD EPYC).", "Our DFT code, r²SCAN single point, 8 runs (10 atoms, spin-polarised): from 53 s (90 k-points, light settings) to 2.2 min (4×4×4 k-mesh) on 4 vCPUs (Intel Xeon), summing to 11 min.", "Our DFT code, r²SCAN single point, 11 runs (spin-polarised): from 14 s (20 atoms, 48 k-points, light settings) to 95 s (10 atoms, 294 k-points) on 16 vCPUs (Intel Xeon), summing to 8.8 min.", "Our DFT code, r²SCAN relaxation (10 atoms, 5×5×5 k-mesh, spin-polarised, 9 steps): 2.8 min on 16 vCPUs (Intel Xeon).", "Our DFT code, r²SCAN single point with band energies, 3 runs (20 atoms, spin-polarised): from 56 s (48 k-points, bands at 14 k-points) to 4.0 min (140 k-points, bands at 230 k-points) on 16 vCPUs (Intel Xeon), summing to 6.0 min.", "Our DFT code, r²SCAN+SOC single point with band energies, 2 runs (20 atoms, 48 k-points): 4.8 min (bands at 14 k-points) and 27 min (with a search for the band edges over many further k-points) on 16 vCPUs (Intel Xeon).", "Together these used 14 vCPU-hours."]}}